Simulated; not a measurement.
{"material": "amorphous Si₀.₈Tm₀.₂O₁.₉ on In₂AsP", "family": "amorphous insulators on silicon, germanium and other cubic channels", "design": {"channel": "In2AsP", "host": "Si", "guest": "Tm", "share": 0.2, "nitrogen": 0}, "what": "one cell of amorphous Si₀.₈Tm₀.₂O₁.₉", "formula": "Tm8O76Si32", "method": "Quenched from the melt with the learned potential PET-MAD, which also gave the vibrations, and relaxed with its cell in r²SCAN (our DFT code). The gap with vibrations is from one snapshot, so its difference from the gap at rest is noisy. A gap is at Γ. It passes over one filled level for every 20 anions, and up to as many empty ones that are spread over fewer than ten atoms. The optical permittivity is from r²SCAN in VASP.", "check_against_measurements": {"summary": "This method failed its check, against internal photoemission from one group on 12 channels and photoemission from seven groups on silicon. Between channels, a change in the insulator's conduction edge over the channel's valence edge was 0.68 eV off (root mean square), where 0.5 was allowed and predicting no change gives 0.70. A change of insulator was 0.69 eV off for electrons, against 0.64, and 0.87 for holes, against 0.92. Without silica, both were about twice as far off as predicting no change. Against internal photoemission, the conduction edges of insulators other than silica lay 0.5 eV too low on silicon, on average, and 0.5 eV too high on germanium. Barriers for holes were 0.7 eV too high on average, and Al₂O₃'s and HfO₂'s on silicon 0.9 to 2.3 eV too high. Nine of the alloy channels weren't compared, SiGe among them. The channel's gap, which the barrier for electrons subtracts, is unchecked, as are the density, the permittivity and the bonds.", "properties": {}}, "known_limit": "Where our DFT code holds a lanthanide's 4f shell in the core, it uses pslibrary's PAW files with an added f projector. That projector was set by agreement with VASP, so a repeat in VASP isn't wholly independent.", "caveats": ["The learned potential treated Tm as Lu. DFT has Tm with its 4f shell in the core, so the edges leave out any 4f levels.", "By our own rule, a cell is partly crystallised if its cations' strongest Bragg peak is over half a perfect crystal's. Glassy ones have 0.15 to 0.4 of it, and some lie between.", "The hybrid's gaps of these glasses can miss those of real films by about 2 eV either way. Silica's is 9.9 eV against a measured 8.9 (Afanas'ev and Stesmans, 2000)."], "quench_ps": 13.8, "partly_crystallised": false, "density_g_cm3": 3.179, "optical_permittivity_zz": 2.27, "gap_ev": {"r2scan": 4.881, "hse06": 5.935, "dielectric_dependent_pbe0": 8.603, "dielectric_dependent_pbe0_with_vibrations": 8.582}, "cations": {"Si": {"anions_around": 4.0, "median_bond_angstrom": 1.623}, "Tm": {"anions_around": 6.0, "median_bond_angstrom": 2.256}}, "largest_force_left_ev_angstrom": 0.071, "structure_from_learned_potential": {"lattice_angstrom": [[12.161, 0.0, 0.0], [0.0, 12.161, 0.0], [0.0, 0.0, 12.161]], "sites_fractional": [["O", 0.0174, 0.9802, 0.0611], ["Si", 0.4506, 0.2219, 0.7071], ["O", 0.4458, 0.2061, 0.837], ["O", 0.7164, 0.0474, 0.362], ["Si", 0.0114, 0.3842, 0.7292], ["O", 0.6669, 0.0873, 0.8414], ["Tm", 0.0907, 0.0169, 0.2349], ["O", 0.0433, 0.881, 0.5819], ["Si", 0.4873, 0.8491, 0.7857], ["O", 0.4385, 0.3762, 0.9609], ["O", 0.3757, 0.167, 0.0244], ["Si", 0.4078, 0.7134, 0.9667], ["O", 0.2143, 0.106, 0.1533], ["Tm", 0.8747, 0.8889, 0.1166], ["O", 0.0937, 0.2586, 0.4009], ["O", 0.1974, 0.6784, 0.225], ["Si", 0.3142, 0.4367, 0.6301], ["Si", 0.5915, 0.62, 0.4201], ["O", 0.497, 0.5327, 0.3662], ["Tm", 0.7149, 0.556, 0.1628], ["O", 0.4025, 0.1137, 0.6457], ["O", 0.6715, 0.539, 0.4829], ["O", 0.4065, 0.9977, 0.1702], ["O", 0.2753, 0.7193, 0.9588], ["O", 0.4439, 0.8083, 0.0528], ["Tm", 0.1678, 0.7907, 0.514], ["O", 0.3417, 0.7805, 0.4748], ["O", 0.2722, 0.9623, 0.5472], ["Si", 0.2029, 0.5045, 0.8296], ["O", 0.5608, 0.9892, 0.015], ["O", 0.5461, 0.7119, 0.4983], ["Si", 0.6766, 0.7872, 0.2329], ["O", 0.4227, 0.3441, 0.3984], ["O", 0.0298, 0.4594, 0.423], ["O", 0.9691, 0.3217, 0.0263], ["O", 0.1975, 0.0776, 0.3648], ["O", 0.122, 0.6284, 0.5275], ["Si", 0.8005, 0.3488, 0.2423], ["Tm", 0.3306, 0.9557, 0.3832], ["O", 0.1341, 0.6199, 0.8278], ["O", 0.4148, 0.1103, 0.4172], ["Si", 0.0913, 0.5026, 0.5366], ["Si", 0.9904, 0.4207, 0.1124], ["O", 0.4435, 0.5918, 0.0061], ["Si", 0.3734, 0.4766, 0.0165], ["Si", 0.2775, 0.0705, 0.6223], ["Tm", 0.5897, 0.0595, 0.4711], ["O", 0.8659, 0.4491, 0.1687], ["O", 0.7497, 0.2637, 0.1556], ["O", 0.6412, 0.6742, 0.3031], ["O", 0.1264, 0.401, 0.7968], ["Si", 0.8988, 0.2948, 0.9148], ["O", 0.7366, 0.7291, 0.1289], ["O", 0.9978, 0.2622, 0.673], ["Si", 0.6749, 0.1331, 0.7147], ["Si", 0.0167, 0.35, 0.3505], ["O", 0.6061, 0.8867, 0.8307], ["O", 0.0794, 0.7994, 0.9531], ["O", 0.9111, 0.0063, 0.2601], ["O", 0.6587, 0.0406, 0.6245], ["Si", 0.6584, 0.9758, 0.9191], ["Si", 0.9665, 0.9821, 0.557], ["O", 0.3411, 0.4564, 0.1404], ["Si", 0.3427, 0.1204, 0.1432], ["Si", 0.685, 0.3102, 0.0434], ["O", 0.581, 0.2328, 0.0176], ["O", 0.3002, 0.5127, 0.7378], ["O", 0.2075, 0.169, 0.5651], ["O", 0.21, 0.9707, 0.9412], ["O", 0.4754, 0.8331, 0.6548], ["O", 0.7752, 0.855, 0.2907], ["O", 0.9175, 0.3922, 0.8244], ["O", 0.2645, 0.4946, 0.3577], ["Si", 0.4496, 0.2181, 0.3501], ["Si", 0.2592, 0.9441, 0.8207], ["O", 0.935, 0.1788, 0.8576], ["O", 0.0025, 0.4769, 0.6353], ["O", 0.889, 0.308, 0.3327], ["O", 0.3918, 0.9356, 0.8245], ["O", 0.1579, 0.8614, 0.3398], ["Si", 0.1293, 0.7871, 0.2263], ["O", 0.9356, 0.0465, 0.6721], ["Si", 0.4971, 0.9181, 0.1062], ["Si", 0.3791, 0.474, 0.4086], ["O", 0.2087, 0.8238, 0.7814], ["Si", 0.1711, 0.7366, 0.8777], ["O", 0.1829, 0.8792, 0.1363], ["Si", 0.121, 0.9104, 0.0189], ["O", 0.5757, 0.8685, 0.2048], ["O", 0.5816, 0.2232, 0.3786], ["O", 0.393, 0.4973, 0.5403], ["O", 0.8665, 0.9427, 0.4754], ["Si", 0.9164, 0.1671, 0.7238], ["O", 0.3803, 0.3257, 0.6633], ["O", 0.7706, 0.2933, 0.9439], ["Si", 0.8201, 0.9713, 0.3531], ["O", 0.0004, 0.7935, 0.1999], ["O", 0.6569, 0.4387, 0.0604], ["O", 0.1959, 0.421, 0.57], ["O", 0.2585, 0.4879, 0.9473], ["Tm", 0.6061, 0.3884, 0.4332], ["O", 0.7041, 0.4244, 0.2938], ["O", 0.7895, 0.2009, 0.6997], ["Si", 0.4609, 0.2458, 0.962], ["O", 0.4018, 0.2084, 0.2277], ["O", 0.4974, 0.9138, 0.4494], ["Si", 0.1333, 0.146, 0.4576], ["O", 0.5814, 0.2305, 0.6783], ["O", 0.0589, 0.5233, 0.0793], ["O", 0.7664, 0.9406, 0.9853], ["Tm", 0.1952, 0.5145, 0.2005], ["O", 0.46, 0.733, 0.8463], ["O", 0.0219, 0.0789, 0.4815], ["Si", 0.4611, 0.8097, 0.5246], ["O", 0.059, 0.3751, 0.224], ["O", 0.2223, 0.042, 0.7403]]}, "structure_after_r2scan": {"lattice_angstrom": [[12.324, -0.258, -0.393], [-0.258, 12.338, 0.078], [-0.393, 0.078, 11.926]], "sites_fractional": [["O", 0.0265, 0.9599, 0.0478], ["Si", 0.4479, 0.2287, 0.7077], ["O", 0.4403, 0.2153, 0.8396], ["O", 0.7205, 0.0417, 0.3389], ["Si", 0.0092, 0.3816, 0.7364], ["O", 0.6686, 0.091, 0.8336], ["Tm", 0.0916, 0.0012, 0.2299], ["O", 0.0468, 0.9063, 0.5828], ["Si", 0.4861, 0.8475, 0.7741], ["O", 0.428, 0.3746, 0.9751], ["O", 0.3656, 0.1626, 0.0246], ["Si", 0.4158, 0.7128, 0.9583], ["O", 0.2555, 0.0634, 0.1953], ["Tm", 0.8746, 0.88, 0.108], ["O", 0.0988, 0.2724, 0.4099], ["O", 0.1814, 0.6667, 0.2472], ["Si", 0.3158, 0.4405, 0.635], ["Si", 0.5869, 0.624, 0.4165], ["O", 0.4961, 0.5286, 0.3671], ["Tm", 0.7147, 0.555, 0.1632], ["O", 0.3973, 0.1195, 0.6497], ["O", 0.67, 0.5527, 0.4885], ["O", 0.4421, 0.0009, 0.1623], ["O", 0.2843, 0.7147, 0.9499], ["O", 0.4537, 0.8104, 0.0431], ["Tm", 0.1656, 0.8034, 0.5342], ["O", 0.3265, 0.7866, 0.468], ["O", 0.2715, 0.9665, 0.5496], ["Si", 0.208, 0.4985, 0.8358], ["O", 0.5749, 0.9885, 0.004], ["O", 0.5328, 0.7174, 0.4781], ["Si", 0.6844, 0.7813, 0.2307], ["O", 0.4314, 0.3427, 0.4068], ["O", 0.0303, 0.4705, 0.4263], ["O", 0.9559, 0.3202, 0.0358], ["O", 0.1636, 0.077, 0.3764], ["O", 0.1188, 0.6375, 0.5461], ["Si", 0.8025, 0.354, 0.2475], ["Tm", 0.3146, 0.9676, 0.3792], ["O", 0.1414, 0.6098, 0.8168], ["O", 0.415, 0.1144, 0.4127], ["Si", 0.0895, 0.5113, 0.5471], ["Si", 0.9836, 0.4252, 0.1138], ["O", 0.4532, 0.5938, 0.0007], ["Si", 0.3817, 0.4815, 0.0265], ["Si", 0.2737, 0.0719, 0.627], ["Tm", 0.5942, 0.0545, 0.4449], ["O", 0.8651, 0.4537, 0.1706], ["O", 0.7476, 0.2685, 0.1592], ["O", 0.6398, 0.6703, 0.2973], ["O", 0.1267, 0.3956, 0.8072], ["Si", 0.8855, 0.2958, 0.9173], ["O", 0.74, 0.7271, 0.1263], ["O", 0.9921, 0.2605, 0.683], ["Si", 0.6668, 0.1412, 0.7061], ["Si", 0.0218, 0.3606, 0.3564], ["O", 0.606, 0.8899, 0.8172], ["O", 0.0859, 0.7806, 0.9397], ["O", 0.9152, 0.9974, 0.2539], ["O", 0.6427, 0.0531, 0.6114], ["Si", 0.6633, 0.9774, 0.907], ["Si", 0.9599, 0.9966, 0.5642], ["O", 0.3618, 0.4758, 0.1553], ["Si", 0.3668, 0.1091, 0.1489], ["Si", 0.6801, 0.3117, 0.0431], ["O", 0.5732, 0.2336, 0.0234], ["O", 0.309, 0.5032, 0.7532], ["O", 0.2013, 0.168, 0.5735], ["O", 0.2203, 0.9484, 0.943], ["O", 0.4733, 0.8318, 0.6411], ["O", 0.7844, 0.8456, 0.2964], ["O", 0.9159, 0.3906, 0.8265], ["O", 0.265, 0.4738, 0.3524], ["Si", 0.4566, 0.2237, 0.3538], ["Si", 0.263, 0.9344, 0.8186], ["O", 0.9152, 0.1803, 0.8651], ["O", 0.0017, 0.4738, 0.64], ["O", 0.8947, 0.3133, 0.3377], ["O", 0.3934, 0.9269, 0.816], ["O", 0.1501, 0.8613, 0.341], ["Si", 0.1235, 0.7765, 0.2326], ["O", 0.9225, 0.047, 0.6828], ["Si", 0.5152, 0.9182, 0.0972], ["Si", 0.381, 0.4672, 0.4094], ["O", 0.208, 0.8167, 0.7677], ["Si", 0.1763, 0.7269, 0.8666], ["O", 0.1835, 0.8559, 0.1361], ["Si", 0.1255, 0.8883, 0.0132], ["O", 0.5931, 0.8657, 0.1977], ["O", 0.588, 0.2287, 0.3871], ["O", 0.3913, 0.5001, 0.5426], ["O", 0.8622, 0.9495, 0.4767], ["Si", 0.9055, 0.1678, 0.7274], ["O", 0.3784, 0.3293, 0.6606], ["O", 0.7587, 0.2996, 0.9409], ["Si", 0.8232, 0.9692, 0.3456], ["O", 0.9969, 0.7856, 0.1948], ["O", 0.6539, 0.4374, 0.0585], ["O", 0.193, 0.4328, 0.5786], ["O", 0.2586, 0.4912, 0.9638], ["Tm", 0.6149, 0.3959, 0.4421], ["O", 0.7123, 0.4267, 0.3011], ["O", 0.7833, 0.2052, 0.6881], ["Si", 0.4511, 0.2475, 0.9686], ["O", 0.4222, 0.2125, 0.2221], ["O", 0.4841, 0.9161, 0.4319], ["Si", 0.1161, 0.1546, 0.4656], ["O", 0.5768, 0.239, 0.6826], ["O", 0.0535, 0.5223, 0.0694], ["O", 0.7725, 0.9396, 0.9721], ["Tm", 0.2018, 0.5152, 0.1887], ["O", 0.462, 0.7315, 0.8359], ["O", 0.9992, 0.107, 0.4982], ["Si", 0.4513, 0.8113, 0.5078], ["O", 0.0587, 0.3849, 0.2276], ["O", 0.2239, 0.0366, 0.7455]]}, "run_times": ["r²SCAN and HSE06 on the channel's crystal in our DFT code (8 atoms): 118 s on 16 vCPUs (AMD EPYC).", "melt, quench and vibrations of the glass with PET-MAD, 6 runs (116 atoms): 1,670 to 2,416 s each on 4 vCPUs (AMD EPYC, Intel Xeon).", "r²SCAN relaxation of the glass in our DFT code, 6 runs (116 atoms): 146 to 759 s each on 16 vCPUs (AMD EPYC, Intel Xeon).", "levels of the glass in our DFT code, once with HSE06 and twice with dielectric-dependent PBE0, 6 runs (116 atoms): 254 to 1,258 s each on 16 vCPUs (AMD EPYC, Intel Xeon).", "melt and quench of the insulator on the channel with PET-MAD, 10 runs (274 atoms): 614 to 1,724 s each on 16 vCPUs (AMD EPYC, Intel Xeon).", "r²SCAN relaxation of the stack in our DFT code, 10 runs (274 atoms): 317 to 895 s each on 16 vCPUs (AMD EPYC, Intel Xeon)."]}